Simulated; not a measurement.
{"formula": "SrLuCuTe3", "space_group": "Cmcm", "property": "electric field gradients and quadrupole couplings", "method": {"name": "r²SCAN+rVV10", "program": "dft", "known_error": "In our tests on 74 crystals, 83 quadrupole couplings of various elements lay typically 10% from the measured ones, and within 25% four times in five, though small ones can be far off."}, "notes": ["The gradients are for atoms at rest. Vzz is the tensor's principal value of largest size. A coupling is the size of eQVzz/h, for the isotope's tabulated quadrupole moment Q (Stone, IAEA, INDC(NDS)-0833, 2021). A site's number counts its element's sites in the structure's order.", "Spin–orbit coupling is left out, which can move the gradients at and beside Lu and Te. In our tests it moved some heavy elements' by next to nothing, and Bi's in Bi₂Se₃ by over half.", "The remaining notes are on the crystal's structure and ground state.", "r²SCAN+rVV10 puts Cu's and Ag's filled d levels too high, so such a compound's gap is typically 0.6 to 1.1 eV too narrow, and can close.", "With spin–orbit coupling a gap in r²SCAN+rVV10 is usually too narrow, so it needn't be nearer the real one than the gap without."], "caution": "Some of these results are doubtful; see the notes after them.", "structure": {"cell": {"a": 4.286, "b": 14.38, "c": 11.127}, "sites": [["Sr", "4c", 0, 0.245, 0.25], ["Lu", "4a", 0, 0, 0], ["Cu", "4c", 0, 0.5303, 0.25], ["Te", "4c", 0, 0.9222, 0.25], ["Te", "8f", 0, 0.3605, 0.5614]], "relaxed_in": "r²SCAN+rVV10", "starting_structure": "a calculated one from the Open Quantum Materials Database"}, "values": {"sites": {"Sr": {"Vzz_1e21_V_per_m2": -2.17, "asymmetry": 0.44, "isotope": "87Sr", "quadrupole_coupling_size_MHz": 16.0, "highest_NQR_line_MHz": 2.63}, "Lu": {"Vzz_1e21_V_per_m2": -2.4, "asymmetry": 0.83, "isotope": "175Lu", "quadrupole_coupling_size_MHz": 202, "highest_NQR_line_MHz": 40.1}, "Cu": {"Vzz_1e21_V_per_m2": 0.79, "asymmetry": 0.42, "Vzz_axis": "along a", "isotope": "63Cu", "quadrupole_coupling_size_MHz": 4.18, "highest_NQR_line_MHz": 2.15}, "Te1": {"Vzz_1e21_V_per_m2": -8.63, "asymmetry": 0.56}, "Te2": {"Vzz_1e21_V_per_m2": 10.5, "asymmetry": 0.18}}}, "ground_state": {"method": "r²SCAN+rVV10", "program": "dft", "energy_above_hull_meV_per_atom": 0, "magnetic_order": "none"}, "notes_on_the_results": {"notes": ["By Löwdin's projections, Cu's d orbitals hold 9.83 electrons, and dxy + dx²−y² − (dxz + dyz)/2 − dz² is −0.01, with z along the axis of Vzz. These counts move charge from anions to cations, so they compare only between sites with like neighbours, and to about 0.03 electron. A positive imbalance makes Vzz more positive, but uneven p orbitals, which aren't counted, often outweigh it.", "Where the asymmetry is near 1, Vzz's sign and axis say little."]}, "run_times": {"this_property": ["r²SCAN+rVV10 single point with electric field gradients (12 atoms, 108 k-points): 52 s on 4 vCPUs (Intel Xeon).", "r²SCAN+rVV10 single point (12 atoms, 108 k-points): 55 s on 4 vCPUs (Intel Xeon).", "Together these used 7.1 vCPU-minutes."]}}